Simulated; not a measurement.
{"formula": "La3Al2Sn2", "space_group": "Immm", "property": "magnetic ground state among collinear orders", "method": {"name": "r²SCAN", "program": "dft", "known_error": "On metals with no moment on V to Ni or in an f shell in our tests, it told rightly whether a magnet has a net moment or is an antiferromagnet in 4 of 7, gave moments to 7 of 18 that have no magnetic order, and made weak magnets' moments several times too large. Its competing phases and elements may have used one too. Put on one zero, their energies agreed within 0.13 meV per atom in nine of ten, but about one magnetic run in fifty ended in another state."}, "notes": ["The moments are spins alone, and a site's is that within a sphere whose radius is about 0.4 of its atom's shortest bond.", "A label such as La2 counts that element's sites, in the structure's order.", "The values with spin–orbit coupling rest on a further run, with no atom moved and the spins started along c. All the others leave it out.", "r²SCAN can give a metal moments that are too large, or that the real one lacks, and can choose the wrong order."], "caution": "Some of these results are doubtful; see the notes after them.", "structure": {"cell": {"a": 4.418, "b": 4.637, "c": 19.978}, "sites": [["La", "2a", 0, 0, 0], ["La", "4j", 0.5, 0, 0.1863], ["Al", "4i", 0, 0, 0.437], ["Sn", "4j", 0.5, 0, 0.3588]], "relaxed_in": "r²SCAN", "starting_structure": "a calculated one from the Alexandria database"}, "values": {"magnetic_order": "antiferromagnetic", "kind_of_order_is_decided_in_this_method": true, "net_moment_μB_per_formula_unit": 0.0, "site_moments_μB": {"La2": [0.2, -0.2]}, "with_spin_orbit": {"sizes_of_spin_moments_μB": {"La": {"from": 0.0, "to": 0.2}}}, "without_it_on_the_same_k_points": {"sizes_of_spin_moments_μB": {"La": {"from": 0.0, "to": 0.2}}}, "list_of_orders": [{"order": "the ground state's order (spins opposed in all of the La2–La2 pairs at 7.43 Å)", "energy_meV_per_magnetic_atom": -5.6}, {"order": "parallel spins", "energy_meV_per_magnetic_atom": 0}, {"order": "another order (0.2 μB on only half of the La)", "energy_meV_per_magnetic_atom": 11.5}, {"order": "no moments", "energy_meV_per_magnetic_atom": 58}]}, "ground_state": {"method": "r²SCAN", "program": "dft", "energy_above_hull_meV_per_atom": 0}, "notes_on_the_results": {"notes": ["By their coarse meshes of k-points, the list's energies can be several meV off.", "Spins are parallel out to 6.41 Å, and opposed in all of the La2–La2 pairs at 7.44 Å and in none at 7.47 Å. The spins form (001) layers 2.5 to 7.4 Å apart, two up and two down.", "This is the lowest state found from 12 collinear starts. The list's distances and energies, per magnetic atom, are from rougher runs with fewer k-points, on the structure relaxed from parallel spins. With the two compared states relaxed and with the full k-points, this state lies 7.0 meV per magnetic atom below parallel spins. The atoms that count as magnetic here are 2/3 of the La."]}}